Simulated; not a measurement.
{"formula": "Cs2ReOCl5", "space_group": "I4mm", "property": "refractive index and optical absorption", "method": {"name": "r²SCAN+rVV10 by independent particles, moved to HSE06's gap, without excitons, local fields, phonons or spin–orbit coupling", "program": "dft", "known_error": "In our tests on 54 crystals with direct gaps over 1.2 eV, it missed the refractive index measured below the gap by 3% on average, while Abbe numbers were about a quarter too high, and absorption near the edge was often only half the measured."}, "notes": ["The onsets share the error of HSE06's gap. In our tests on 25 oxides of early transition metals to which it gave 2 to 4 eV, HSE06 missed the measured gap, mostly an edge of absorption, by 0.4 eV on average, and was usually too wide.", "Coordinates of k are in the reciprocal axes of the conventional cell."], "caution": "Some of these results are doubtful; see the notes after them.", "structure": {"cell": {"a": 7.2, "c": 9.873}, "sites": [["Cs", "4b", 0, 0.5, 0], ["Re", "2a", 0, 0, 0.2285], ["O", "2a", 0, 0, 0.0587], ["Cl", "2a", 0, 0, 0.4798], ["Cl", "8c", 0.2336, 0.2336, 0.25]], "relaxed_in": "r²SCAN+rVV10", "starting_structure": "a calculated one from the Alexandria database"}, "values": {"refractive_index_at_long_wavelengths": 1.81, "electronic_permittivity": 3.26, "refractive_index_at_589_nm": 1.85, "refractive_index_at_589_nm_by_polarisation": {"across c": 1.83, "along c": 1.89}, "birefringence_at_long_wavelengths": 0.043, "birefringence_at_589_nm": 0.052, "abbe_number": null, "onset_of_direct_absorption_at_1_per_μm_eV": 4.14, "onset_above_band_gap_eV": 1.99, "onset_of_direct_absorption_at_10_per_μm_eV": 4.37, "direct_absorption_at_589_nm_per_μm": 0, "efficiency_of_an_ideal_solar_cell_0.5_μm_thick_by_direct_absorption_percent": 3.4}, "ground_state": {"method": "r²SCAN+rVV10", "program": "dft", "energy_above_hull_meV_per_atom": 51, "magnetic_order": "none"}, "notes_on_the_results": {"notes": ["Every transition is moved up by 1.25 eV, which makes the least direct gap 2.15 eV, as in HSE06. That is also its band gap.", "The transition across r²SCAN+rVV10's least direct gap, at the zone-boundary point k = (0.5, 0.5, 0), is forbidden or nearly so: its Kane energy 2|p|²/m is under 0.01 eV. No transition at that point up to 3.0 eV higher has a mean Kane energy of 1 eV.", "Direct absorption that is under 1 per μm, but can still matter in a thick piece, begins at the least direct gap of 2.15 eV.", "Some polarisation reaches 1 per μm at 2.42 eV, but from 2.45 to 4.12 eV none does, and only at 4.25 eV do they all. By axis, it is first reached at 4.25 eV across c and 2.42 eV along c. In between, the strongest absorption falls back to 0.00 per μm, at 3.02 eV.", "Up to 9 eV, the mean ε₂, smoothed by 0.1 eV, has peaks of 1.1 at 4.4 eV, 3.1 at 5.5 eV, 2.0 at 7.1 eV and 5.3 at 8.4 eV.", "The mean index rises by 0.0126 from 656 to 486 nm, for an Abbe number of 67.3, which doesn't count, since the crystal absorbs at or near those wavelengths.", "Sunlight (AM1.5G) offers 11.4 mA/cm² above the band gap of 2.15 eV, of which a film 500 nm thick on a mirror, with no reflection at its front, absorbs 2.0. With only the radiative loss of a perfect absorber with that gap, a film's efficiency would be 3.4%. That is as uncertain as the absorption near the edge.", "The shift exceeds the gap that it corrects, so the strength of the absorption near the edge is uncertain. If p, d or f levels of Re form a band edge, spin–orbit coupling mixes them, which can brighten a weak or forbidden transition, though not one that parity forbids, and can shrink the spread between polarisations.", "A weaker band lies below the main absorption, and the onset at 1 per μm may be either's.", "The remaining notes are on the crystal's structure and ground state.", "At its size, the gap in r²SCAN+rVV10 is typically 20 to 40% too narrow, by our tests, and can be under half the real one."]}, "run_times": {"this_property": ["HSE06 single point with band energies (9 atoms, 75 k-points, bands at 5 k-points): 37 s on 16 vCPUs (Intel Xeon).", "r²SCAN+rVV10 single point with independent-particle optics (9 atoms, 5×5×5 k-mesh, 88 bands, k·p interpolation between the k-points): 50 s on 4 vCPUs (Intel Xeon).", "r²SCAN+rVV10 single point with independent-particle optics (9 atoms, 5×5×5 k-mesh, 1 k-point for the optics, 20 empty bands): 39 s on 4 vCPUs (Intel Xeon).", "Together these used 16 vCPU-minutes."]}}